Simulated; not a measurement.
{"material": "Pnma ZrPtGe(100) on P-6m2 WN(10-12)", "family": "joints between two conductors", "design": {"substrate": "WN", "film": "ZrPtGe", "fit": 1}, "method": "One abrupt interface between two stoichiometric slabs in vacuum, at 0 K, with the film strained to the substrate. Indices are on the axes of each space group's standard setting. Each crystal was relaxed beforehand in r²SCAN+rVV10 in VASP. The learned potential PET-MAD ranked its faces and endings, and with D3 chose the arrangement, and but for magnetic metals and some other magnets set the film's thinning and inner displacements and each slab's far face, which DFT holds as they are. r²SCAN+rVV10 in our DFT code (PAW, 480 eV, dipole correction) relaxed up to 6 Å on each side of the interface, and the same atoms of each slab alone, for up to three pairs of endings. The values are those of the pair with the highest work of separation less the cost of its two cuts, which is the potential's less what the bare slabs gain in DFT. That pair's bare substrate is then looked up in a table, made once beforehand, of the slabs that this library's calculations relaxed for the same cut of that face. The lowest in the same cell and on the same k-mesh is taken, unless one on another mesh, or in a smaller cell that tiles this one, is clearly lower. Any with more paired anions is passed over. The table's slab is run as it stands, in this cell and on this k-mesh, and here it's 0.38 J/m² lower than the search's own. So the work of separation, the substrate's bare levels and the contact potential are that slab's. The bare film is the search's own, and may not be its lowest.", "check_against_measurements": {"summary": "The works were compared with published values for 30 pairs. The 6 pairs of solid elements, whose values rest on estimated surface energies, were 0.27 J/m² off (root mean square), but the 24 of a metal on a carbide, nitride or boride, mostly measured as liquid drops and then raised by 28% (the median by which the solid metals' calculated surface energies exceed their liquids' measured surface tensions), were 1.3 J/m² too high on average, and their differences hardly beat predicting none (1.15 against 1.26 J/m²). The work functions of 41 faces, nearly all of elements, were 0.31 eV off, and 0.11 eV too low on average. Works between other compounds, and the distance, are unchecked. About a fifth of the library was added after this comparison: most of its magnets, ordered alloys and semimetals, every crystal of over 24 atoms, and those with Pr, Nd or a noble gas.", "properties": {"work of separation": {"bar": "missed, with an error in a change of 1.18 J/m², against a bar of 0.45 and 1.44 for predicting no change", "least_change_taken_as_resolved": "1.45 J/m²"}, "contact potential": {"bar": "missed, with an error in a change of 0.41 eV, against a bar of 0.30 and 0.82 for predicting no change", "least_change_taken_as_resolved": "0.45 eV"}}}, "warnings": ["Nothing tests how far the two crystals would react in time, or whether this interface could be grown. Other faces, endings or oxygen contents can give very different values."], "caution": "Some of these results are doubtful; see the notes after them.", "substrate": {"formula": "WN", "space_group": "P-6m2", "lattice_lengths_A": [2.845, 2.845, 2.888], "face": "(10-12)", "cells_in_the_ending": 1, "outer_planes_before_relaxing": "W, N at 0.8 Å, W at 1.2 Å, N at 2.1 Å", "on_the_relaxed_bare_face": "each element's outermost atom lies at a depth of 0.0 Å for N and 0.9 Å for W", "bare_work_function_eV": 4.65}, "film": {"formula": "ZrPtGe", "space_group": "Pnma", "lattice_lengths_A": [6.677, 3.977, 7.685], "face": "(100)", "cells_in_the_ending": 1, "outer_planes_before_relaxing": "Zr, Zr at 0.4 Å, Pt at 1.1 Å, Ge₂ at 1.9 Å", "on_the_relaxed_bare_face": "each element's outermost atom lies at a depth of 0.0 Å for Zr, 0.9 Å for Pt and 1.2 Å for Ge", "note": "The lattice lengths are the unstrained crystal's, and the bare levels the strained film's.", "bare_work_function_eV": 3.52}, "fit": "2 cells of ZrPtGe(100) on 4 of WN(10-12), with [010] along [5-4-1-3], in 65.0 Å² and 128 atoms; the film is strained by +4.9% and +1.3% in the plane and −2.6% along its normal", "values": {"work_of_separation_J_per_m2": 4.06, "shortest_distance_across_A": 2.15, "contact_potential_eV": -1.13}, "standard_errors": {}, "definitions": {"work_of_separation_J_per_m2": "The energy to part the interface into two relaxed slabs, with the film still strained.", "shortest_distance_across_A": "The shortest distance between an atom of the substrate and one of the film.", "contact_potential_eV": "The film's work function less the substrate's, on the bare faces that join."}, "search": ["the learned potential PET-MAD, with D3's dispersion, relaxed 48 placings of 3 pairs of endings, and has a work of separation of 4.63 J/m² for this one, against its own bare slabs", "WN ends, before relaxing and in one cell of its face, in W, N at 0.8 Å, W at 1.2 Å, N at 2.1 Å", "ZrPtGe ends, before relaxing and in one cell of its face, in Zr, Zr at 0.4 Å, Pt at 1.1 Å, Ge₂ at 1.9 Å"], "other_endings": ["with ZrPtGe ending in Zr, Pt at 0.8 Å, Ge₂ at 1.5 Å, Pt at 2.2 Å, the search's own cells rank 0.40 J/m² behind in the same DFT, and that pair was taken no further", "with ZrPtGe ending in Pt, Ge₂ at 0.7 Å, Pt at 1.4 Å, Zr at 2.2 Å, the search's own cells rank 1.06 J/m² behind in the same DFT, and that pair was taken no further"], "bonding": "shortest distance across 2.15 Å (Zr–N, the film's atom first); contacts within 1.17 times their covalent radii and 0.7 Å of both atoms' shortest: Zr–N 7.7 per nm² at 2.15–2.75 Å, Ge–W 6.2 per nm² at 2.54–2.99 Å, Pt–W 4.6 per nm² at 2.68–3.01 Å, Zr–W 15.4 per nm² at 2.70–3.04 Å", "structure": {"cell_A": [[5.69, 5.711, 0.0], [-5.69, 5.711, 0.0], [0.0, 0.0, 38.4]], "symbols": "N W N W N W N W N W N W N W N W N W N W N W N W N W N W N W N W N W N W N W N W N W N W N W N W N W N W N W N W N W N W N W N W N W N W N W N W N W N W N W N W Pt Ge Ge Pt Zr Zr Pt Ge Ge Pt Zr Zr Pt Ge Ge Pt Zr Zr Pt Ge Ge Pt Zr Zr Pt Ge Ge Pt Zr Zr Pt Ge Ge Pt Zr Zr Pt Ge Ge Pt Zr Zr Pt Ge Ge Pt Zr Zr", "substrate_atoms": 80, "positions_from_the_learned_potential_A": [[0.0, 10.49, 6.83], [-1.42, 9.36, 7.57], [-1.42, 7.27, 8.0], [-2.84, 5.87, 8.62], [0.0, 9.37, 9.2], [-1.42, 7.94, 9.97], [-1.42, 5.83, 10.3], [2.85, 4.41, 11.17], [0.0, 7.94, 11.59], [-1.42, 6.51, 12.41], [4.27, 4.36, 12.82], [2.84, 2.94, 13.65], [-0.0, 6.5, 14.08], [4.26, 5.08, 14.87], [-1.42, 8.63, 15.26], [-2.83, 7.19, 16.14], [-0.01, 10.81, 16.47], [-1.45, 9.44, 17.35], [-1.42, 7.42, 17.73], [-2.69, 4.51, 19.57], [2.85, 4.77, 6.83], [1.43, 3.65, 7.57], [1.42, 1.55, 8.0], [0.0, 0.15, 8.62], [2.85, 3.66, 9.2], [1.43, 2.23, 9.97], [-4.27, 5.83, 10.3], [0.0, 4.41, 11.17], [-2.84, 7.94, 11.59], [-4.27, 6.51, 12.41], [1.42, 4.36, 12.82], [-0.0, 2.95, 13.64], [-2.84, 6.5, 14.05], [1.41, 5.08, 14.89], [1.42, 2.92, 15.28], [-0.03, 1.53, 16.11], [2.82, 5.1, 16.49], [1.41, 3.68, 17.38], [1.38, 1.56, 17.57], [-5.55, 5.74, 18.55], [-2.84, 4.77, 6.83], [1.43, 9.36, 7.57], [1.42, 7.27, 8.0], [0.0, 5.87, 8.62], [-2.84, 3.66, 9.2], [1.43, 7.94, 9.97], [1.42, 5.83, 10.3], [0.0, 10.12, 11.17], [2.84, 7.94, 11.59], [1.42, 6.51, 12.41], [-4.27, 4.36, 12.82], [0.0, 8.66, 13.63], [2.84, 6.51, 14.06], [-4.26, 5.06, 14.88], [1.43, 8.63, 15.25], [-0.0, 7.26, 16.14], [-2.83, 5.1, 16.43], [1.46, 9.43, 17.43], [1.42, 7.34, 17.71], [-0.01, 5.89, 18.54], [0.0, 4.77, 6.83], [-1.42, 3.65, 7.57], [-1.42, 1.55, 8.0], [2.85, 5.87, 8.62], [0.0, 3.66, 9.2], [-1.42, 2.23, 9.97], [4.27, 5.83, 10.3], [-2.84, 4.41, 11.17], [0.0, 2.23, 11.59], [4.27, 6.51, 12.41], [-1.42, 4.36, 12.82], [-2.84, 2.94, 13.63], [-0.0, 0.79, 14.06], [-1.43, 5.05, 14.89], [-1.43, 2.92, 15.25], [2.86, 7.25, 16.16], [-0.03, 5.1, 16.53], [-1.39, 3.7, 17.55], [-1.39, 1.6, 17.81], [2.73, 5.81, 18.56], [1.3, 7.2, 31.56], [-1.22, 6.87, 31.57], [3.19, 5.29, 31.47], [2.74, 2.9, 30.64], [0.68, 4.96, 30.08], [-0.17, 8.67, 29.69], [3.41, 5.08, 28.82], [-2.64, 8.29, 28.19], [1.62, 6.87, 28.13], [-0.86, 6.51, 27.55], [1.34, 4.29, 26.75], [-0.83, 9.33, 26.37], [1.37, 7.12, 25.6], [-1.13, 6.76, 25.01], [3.15, 5.3, 24.9], [2.75, 2.82, 24.31], [0.62, 5.08, 23.51], [-0.18, 8.7, 23.2], [3.43, 5.14, 22.37], [-2.54, 8.39, 21.75], [1.76, 6.63, 21.06], [-0.84, 6.41, 21.08], [1.06, 4.12, 20.33], [-0.36, 8.96, 19.95], [-1.55, 4.34, 31.56], [1.62, 9.72, 31.57], [0.35, 2.44, 31.47], [5.58, 5.76, 30.64], [3.53, 7.81, 30.08], [-3.02, 5.81, 29.69], [0.56, 2.22, 28.82], [0.21, 11.14, 28.19], [-1.22, 4.02, 28.13], [1.98, 9.37, 27.55], [4.19, 7.15, 26.75], [-3.68, 6.47, 26.37], [-1.48, 4.27, 25.6], [1.74, 9.64, 25.01], [0.29, 2.48, 24.91], [5.63, 5.67, 24.28], [3.48, 7.77, 23.58], [-2.95, 5.81, 23.08], [0.63, 2.07, 22.38], [-5.0, 5.59, 21.09], [-1.22, 3.98, 21.84], [1.97, 9.02, 21.64], [-1.33, 1.78, 20.12], [-3.11, 7.19, 19.34]], "relaxed_positions_A": [[0.0, 10.49, 6.83], [-1.42, 9.36, 7.57], [-1.42, 7.27, 8.0], [-2.84, 5.87, 8.62], [0.0, 9.37, 9.2], [-1.42, 7.94, 9.97], [-1.42, 5.83, 10.3], [2.85, 4.41, 11.17], [0.0, 7.94, 11.59], [-1.42, 6.51, 12.41], [4.27, 4.36, 12.82], [2.83, 2.94, 13.66], [0.0, 6.48, 14.16], [4.26, 5.08, 14.89], [-1.41, 8.68, 15.25], [-2.83, 7.23, 16.16], [0.01, 10.79, 16.51], [-1.43, 9.45, 17.36], [-1.41, 7.43, 17.76], [-2.54, 4.56, 19.6], [2.85, 4.77, 6.83], [1.43, 3.65, 7.57], [1.42, 1.55, 8.0], [0.0, 0.15, 8.62], [2.85, 3.66, 9.2], [1.43, 2.23, 9.97], [-4.27, 5.83, 10.3], [0.0, 4.41, 11.17], [-2.84, 7.94, 11.59], [-4.27, 6.51, 12.41], [1.42, 4.36, 12.82], [-0.01, 2.96, 13.65], [-2.84, 6.5, 14.08], [1.42, 5.07, 14.9], [1.41, 2.95, 15.27], [-0.01, 1.54, 16.15], [2.82, 5.1, 16.52], [1.4, 3.66, 17.43], [1.39, 1.54, 17.62], [-5.54, 5.74, 18.57], [-2.84, 4.77, 6.83], [1.43, 9.36, 7.57], [1.42, 7.27, 8.0], [0.0, 5.87, 8.62], [-2.84, 3.66, 9.2], [1.43, 7.94, 9.97], [1.42, 5.83, 10.3], [0.0, 10.12, 11.17], [2.84, 7.94, 11.59], [1.42, 6.51, 12.41], [-4.27, 4.36, 12.82], [0.0, 8.64, 13.64], [2.85, 6.53, 14.12], [-4.25, 5.07, 14.88], [1.43, 8.65, 15.27], [0.0, 7.29, 16.19], [-2.82, 5.14, 16.42], [1.48, 9.43, 17.36], [1.35, 7.36, 17.87], [-0.09, 5.87, 18.53], [0.0, 4.77, 6.83], [-1.42, 3.65, 7.57], [-1.42, 1.55, 8.0], [2.85, 5.87, 8.62], [0.0, 3.66, 9.2], [-1.42, 2.23, 9.97], [4.27, 5.83, 10.3], [-2.84, 4.41, 11.17], [0.0, 2.23, 11.59], [4.27, 6.51, 12.41], [-1.42, 4.36, 12.82], [-2.83, 2.94, 13.66], [-0.0, 0.77, 14.11], [-1.42, 5.04, 14.9], [-1.44, 2.94, 15.29], [2.84, 7.23, 16.23], [-0.02, 5.05, 16.59], [-1.39, 3.66, 17.51], [-1.36, 1.55, 17.84], [2.7, 5.81, 18.57], [1.36, 7.16, 31.59], [-1.15, 6.83, 31.59], [3.26, 5.26, 31.5], [2.8, 2.87, 30.67], [0.75, 4.93, 30.11], [-0.1, 8.64, 29.72], [3.48, 5.05, 28.85], [-2.57, 8.25, 28.22], [1.69, 6.84, 28.15], [-0.8, 6.48, 27.58], [1.41, 4.26, 26.77], [-0.76, 9.29, 26.4], [1.43, 7.09, 25.62], [-1.06, 6.72, 25.02], [3.21, 5.26, 24.97], [2.79, 2.78, 24.34], [0.69, 5.02, 23.56], [-0.14, 8.64, 23.17], [3.48, 5.06, 22.45], [-2.5, 8.38, 21.72], [1.87, 6.59, 21.21], [-0.75, 6.39, 21.19], [1.16, 4.12, 20.35], [0.1, 8.67, 19.69], [-1.48, 4.31, 31.59], [1.69, 9.69, 31.59], [0.42, 2.4, 31.5], [5.65, 5.72, 30.67], [3.59, 7.78, 30.11], [-2.95, 5.78, 29.72], [0.63, 2.19, 28.85], [0.27, 11.11, 28.22], [-1.16, 3.98, 28.15], [2.05, 9.33, 27.58], [4.26, 7.12, 26.77], [-3.61, 6.44, 26.4], [-1.41, 4.23, 25.62], [1.8, 9.6, 24.99], [0.35, 2.43, 24.95], [5.66, 5.62, 24.29], [3.57, 7.73, 23.59], [-2.91, 5.8, 23.08], [0.62, 2.03, 22.37], [-4.96, 5.55, 21.04], [-1.16, 3.96, 21.85], [2.03, 9.03, 21.69], [-1.35, 1.81, 20.11], [-3.0, 7.21, 19.33]], "largest_force_eV_per_A": 0.071}, "notes_on_the_results": {"warnings": ["The joined cell has rearranged, moving an atom of W in WN by 1.5 Å, and another search could end elsewhere.", "The crystals have begun to react or mix, and the values include that. These atoms have lost at least half of their shortest bonds to their own crystal, and are bonded to the other: 1 W of WN (from N to Pt).", "Alone, the slab of WN has rearranged, moving an atom of N by 1.6 Å. Its bare levels are that slab's, and the work is measured against it.", "The method joins the film to the table's slab again only where under 0.5 J/m² of work is left, so this joined cell is the search's own, and may not be the lowest. A lower one would have a higher work, and could have another line-up and dipole.", "The comparison with measurements had each search's own bare slabs and joined cell, so it doesn't test a work that is found this way."]}, "run_times": ["structure search with the learned potential PET-MAD and D3 (128 atoms): 451 s on 16 vCPUs (AMD EPYC).", "r²SCAN+rVV10 relaxation of a slab in our DFT code, 7 runs (48 to 128 atoms): 73 to 485 s each on 16 vCPUs (AMD EPYC).", "r²SCAN+rVV10 single point of a slab in our DFT code, 7 runs (48 to 128 atoms): 52 to 257 s each on 16 vCPUs (AMD EPYC).", "r²SCAN+rVV10 single point of the table's slab in our DFT code (80 atoms): 97 s on 16 vCPUs (Intel Xeon)."]}